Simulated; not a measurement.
{"formula": "Li4FeSi2O7", "space_group": "Cc", "property": "magnetic ground state among collinear orders", "method": {"name": "r²SCAN+U (U = 2.5 eV on Fe)", "program": "dft", "known_error": "On oxides and halides with a U in our tests, it told rightly whether a magnet has a net moment or is an antiferromagnet in 158 of 184, missed measured ordered moments by 0.3 μB on average, and gave an order to 10 of 11 that really have none. Its competing phases and elements may have used any of our builds. Put on one zero, their energies agreed within 0.13 meV per atom in nine of ten, but about one magnetic run in fifty ended in another state."}, "notes": ["The moments are spins alone, and a site's is that within a sphere whose radius is about 0.4 of its atom's shortest bond.", "A label such as O1 counts that element's sites, in the structure's order.", "In our tests on oxides, the gap in r²SCAN with a U missed measured ones by 0.5 eV on average, and was about as often too wide as too narrow."], "caution": "Some of these results are doubtful; see the notes after them.", "structure": {"cell": {"a": 13.196, "b": 5.407, "c": 7.989, "beta": 94.69}, "sites": [["Li", "4a", 0, 0.1476, 0], ["Li", "4a", 0.0697, 0.3224, 0.3537], ["Li", "4a", 0.1993, 0.3397, 0.0701], ["Li", "4a", 0.2735, 0.187, 0.4229], ["Fe", "4a", 0.4265, 0.1624, 0.1488], ["Si", "4a", 0.1407, 0.172, 0.7089], ["Si", "4a", 0.351, 0.3324, 0.7753], ["O", "4a", 0.0534, 0.3163, 0.8069], ["O", "4a", 0.1128, 0.1141, 0.1757], ["O", "4a", 0.1668, 0.3173, 0.5422], ["O", "4a", 0.2492, 0.1859, 0.8425], ["O", "4a", 0.3207, 0.3806, 0.2376], ["O", "4a", 0.3867, 0.1916, 0.6093], ["O", "4a", 0.4412, 0.3149, 0.9252]], "relaxed_in": "r²SCAN+U (U = 2.5 eV on Fe)", "starting_structure": "a calculated one from the Materials Project"}, "values": {"magnetic_order": "ferromagnetic", "kind_of_order_is_decided_in_this_method": false, "net_moment_μB_per_formula_unit": 4.0, "magnetisation_T": 0.33, "site_moments_μB": {"Fe": 3.33, "O1": 0.04, "O5": 0.04, "O6": 0.04, "O7": 0.04}, "list_of_orders": [{"order": "spins opposed in all of the Fe–Fe pairs at 4.36 Å, half at 5.41 Å and half at 7.13 Å", "energy_meV_per_magnetic_atom": -0.2}, {"order": "spins opposed in none of the Fe–Fe pairs at 4.36 Å, all at 5.41 Å and half at 7.13 Å", "energy_meV_per_magnetic_atom": -0.1}, {"order": "spins opposed in none of the Fe–Fe pairs at 4.36 Å, none at 5.41 Å and all at 7.13 Å", "energy_meV_per_magnetic_atom": 0.0}, {"order": "parallel spins", "energy_meV_per_magnetic_atom": 0}]}, "ground_state": {"method": "r²SCAN+U", "program": "dft", "energy_above_hull_meV_per_atom": 13}, "notes_on_the_results": {"notes": ["By their coarse meshes of k-points, the list's energies can be several meV off.", "The lowest orders that were compared lie within 1 meV per magnetic atom of each other, so in this method the crystal would order only below about 10 K, if at all, unless other pairs of spins couple more strongly.", "The magnetic order is undecided, since the lowest states are too close to rank with confidence. One of them has opposed spins and no net moment, and the values are for another.", "No state is clearly lower than this one, of those found from nine collinear starts. The list's distances and energies, per Fe, are from rougher runs with fewer k-points, on the structure relaxed from parallel spins. With the full k-points, and relaxed only where that promised a gain, the best other state lies 0.2 meV per Fe lower. That is so slight that parallel spins are shown by convention. The list leaves out further states, from 0.0 up.", "The electrons with a U may settle in several states, and this is the lowest that a search found in this cell."]}}